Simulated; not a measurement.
{"formula": "Cu3GeSe2S2", "space_group": "C2", "property": "relaxed structure and formation energy", "method": {"name": "r²SCAN", "program": "dft", "known_error": "On compounds other than oxides and halides in our tests, it missed measured formation enthalpies by 0.06 eV per atom and volumes by 1.6% on average. Its competing phases and elements may have used one too. Put on one zero, their energies agreed within 0.13 meV per atom in nine of ten, but about one magnetic run in fifty ended in another state."}, "notes": ["A learned potential took the relaxation's first steps, and DFT finished it. No distortion of lower symmetry was looked for, except any that an order of spins or orbitals brings, so the crystal may be unstable against one.", "The hull is built from a list of measured and predicted phases of these elements, in the same method. Most of those were relaxed by a learned potential and then loosely by DFT, which in a few left the potential's cell as it was.", "In our tests the cohesive energies of 22 transition metals missed by 0.4 eV per atom on average, and a compound carries its elements' errors in proportion.", "The states at the Fermi level are averaged over about 0.1 eV.", "A label such as Cu1 counts that element's sites, in the structure's order.", "The formation energy is relative to fcc Cu, diamond Ge, trigonal Se and orthorhombic S₈.", "Our list of phases has no other structure of this formula, so none was compared."], "structure": {"cell": {"a": 12.03, "b": 5.366, "c": 5.38, "beta": 116.36}, "sites": [["Cu", "2a", 0, 0, 0], ["Cu", "4c", 0.25, 0.0214, 0.7228], ["Ge", "2b", 0, 0.5313, 0.5], ["Se", "4c", 0.1286, 0.2697, 0.88], ["S", "4c", 0.1237, 0.7695, 0.3757]], "relaxed_in": "r²SCAN", "before_relaxation": {"source": "a calculated one from the Open Quantum Materials Database", "space_group": "C2", "cell": {"a": 12.129, "b": 5.418, "c": 5.433, "beta": 116.25}, "sites": [["Cu", "2a", 0, 0, 0], ["Cu", "4c", 0.25, 0.0201, 0.7234], ["Ge", "2b", 0, 0.5322, 0.5], ["Se", "4c", 0.1291, 0.2689, 0.8809], ["S", "4c", 0.1243, 0.7707, 0.3747]]}}, "values": {"formation_energy_eV_per_atom": -0.366, "energy_above_hull_meV_per_atom": 4, "cohesive_energy_eV_per_atom": 3.68, "band_gap_eV": 0.0, "states_at_fermi_level_per_eV_per_atom": 0.56, "unenhanced_sommerfeld_coefficient_mJ_per_K2_per_mol_of_atoms": 1.33, "density_g_per_cm3": 5.18, "volume_Å3_per_atom": 19.45, "magnetic_order": "none", "dimensions_of_bonding": 3, "is_polar": true, "nearest_neighbours_Å": {"Cu–S": 2.25, "Ge–S": 2.28, "Cu–Se": 2.39}, "neighbours": {"Cu1": "2 S at 2.27 Å and 2 Se at 2.41 Å [CuS₂Se₂ tetrahedron, angles 106 to 114°]", "Cu2": "2 S at 2.25 and 2.26 Å and 2 Se at 2.39 and 2.40 Å [CuS₂Se₂ tetrahedron, angles 103 to 116°]", "Ge": "2 S at 2.28 Å and 2 Se at 2.39 Å [GeS₂Se₂ tetrahedron]", "Se": "3 Cu (1 at 2.39, 1 at 2.40 and 1 at 2.41 Å) and 1 Ge at 2.39 Å", "S": "3 Cu (1 at 2.25, 1 at 2.26 and 1 at 2.27 Å) and 1 Ge at 2.28 Å"}, "shortest_distances_of_other_pairs_Å": {"Cu–Cu": 3.6, "Cu–Ge": 3.68}, "lowest_mixture_of_other_formulas": [{"formula": "Cu3GeS4", "space_group": "I-42m", "share_of_atoms": 0.5, "formation_energy_eV_per_atom": -0.429, "structure_is_from": "Alexandria"}, {"formula": "Cu3GeSe4", "space_group": "I-42m", "share_of_atoms": 0.5, "formation_energy_eV_per_atom": -0.312, "structure_is_from": "OQMD"}], "energy_above_that_mixture_meV_per_atom": 4}, "notes_on_the_results": {"notes": ["Through its 2 Se and 2 S, each Cu shares corners with 8 Cu (Cu–S/Se–Cu 106 to 114°) and 4 Ge. Through its 2 Se and 2 S, Ge shares corners with 12 Cu.", "The relaxed crystal is itself among the listed phases, one from OQMD.", "No lower state came from starting with parallel or opposed spins. The first, coarse run had moments, which died in the relaxation."]}, "run_times": {"relaxation_and_ground_state": ["The learned potential PET-MAD, first guess at the structure, which DFT may not use (8 atoms): 10 s on 4 vCPUs (Intel Xeon).", "r²SCAN single point, 8 runs (8 atoms): from 17 s (60 k-points, spin-polarised) to 33 s (200 k-points, spin-polarised, light settings) on 4 vCPUs (AMD EPYC), summing to 3.3 min.", "r²SCAN single point, 5 runs: from 12 s (16 atoms, 100 k-points, spin-polarised, light settings) to 22 s (16 atoms, 120 k-points, spin-polarised, light settings) on 16 vCPUs (AMD EPYC), summing to 87 s.", "r²SCAN relaxation, 2 runs (8 atoms, 240 k-points, spin-polarised, 5 steps): 26 to 27 s each on 16 vCPUs (AMD EPYC).", "r²SCAN single point with band energies (8 atoms, 288 k-points, bands at 372 k-points): 22 s on 16 vCPUs (AMD EPYC).", "Together these used 57 vCPU-minutes."]}}